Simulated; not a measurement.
{"series": "Core levels of the products of the adsorption of fluorinating gases on amorphous SiO₂ with 4.1 OH per nm²", "what_changes": "the gas", "about": "These values are gathered from the members' own records, and the series may have further members that aren't given here. A pair of members is compared in the methods that have both. The methods disagree on it if two put it in opposite orders, each by more than any stated margin, and it's otherwise too close to tell if one is within that margin. Signs are counted likewise. A percentage is null where the mean size is within the margin. Agreement between methods doesn't show that they're right.", "quantities": [{"quantity": "F 1s binding energy from the clean face's vacuum level, in eV", "methods_and_checks": ["Plane-wave PAW DFT in VASP 6.6.1, as the difference of total energies with and without a core hole, corrected on a surface for the hole's periodic images. Each functional takes the same structure, which r²SCAN+rVV10 in our DFT code relaxed, mostly from a learned potential's proposal. Each element's binding energies are tied to one measured line, so the functionals' agreement on their size shows little, and it's their changes between members that test them. The runs have a frozen core, and on our test molecules r²SCAN's 2p shifts of Al, Si, P and S were on average 6 to 7% larger than all-electron PySCF's, by up to 0.6 eV, and some metals' were off by as large a share or more. A small shift whose initial- and final-state parts nearly cancel can be off by a larger one. A member with unlike atoms of an element gives the sort that its note names. Unless the quantity names an element, that atom can be of another element from one member to the next, as the one that binds comes first. Outside metals each face has its own zero, its vacuum level, so a change of binding energy between faces includes that of their potentials, and spectra wouldn't show it as it stands. Members can differ in their site and coverage, and their own records have the known errors."], "members": [{"member": "F2", "note": "1s of F, bonded to O of the surface; its own record has a doubt; its sort is unchecked against measurements. Its energy was slow to settle, probably as electrons drifted into a level that the hole pulls down, so every functional's value may include some or all of that transfer. Its values, but for PBEsol's, are from a second start, which stops sooner, with less transfer of electrons, and where a transfer is real the first may be the better.", "r²SCAN": 692.82, "HSE06": 693.19, "PBEsol": 692.59}, {"member": "NF3", "note": "1s of F, bonded to Si of the surface; its sort is unchecked against measurements", "r²SCAN": 692.76, "HSE06": 692.73, "PBEsol": 692.68}, {"member": "XeF2", "note": "1s of F, bonded to Si of the surface; its sort is unchecked against measurements", "r²SCAN": 693.06, "HSE06": 693.01, "PBEsol": 692.98}], "agreement": {"margin": 0.1, "all methods": {"on_each_member's_sign": {"agree": 3, "disagree": 0}, "on_each_pair's_order": {"agree": 1, "disagree": 1, "too_close_to_tell": 1}}, "HSE06 against r²SCAN": {"on_each_member's_sign": {"agree": 3, "disagree": 0}, "on_each_pair's_order": {"agree": 1, "disagree": 1, "too_close_to_tell": 1}, "mean_difference": 0.0967, "mean_absolute_difference_as_percent_of_the_mean_size": 0.0, "mean_absolute_difference_in_changes_between_members_as_percent_of_their_mean_size": 140.0}, "PBEsol against r²SCAN": {"on_each_member's_sign": {"agree": 3, "disagree": 0}, "on_each_pair's_order": {"agree": 2, "disagree": 0, "too_close_to_tell": 1}, "mean_difference": -0.13, "mean_absolute_difference_as_percent_of_the_mean_size": 0.0, "mean_absolute_difference_in_changes_between_members_as_percent_of_their_mean_size": 50.0}}}, {"quantity": "shift of the named atom's line from the free molecule's, in eV", "methods_and_checks": ["Plane-wave PAW DFT in VASP 6.6.1, as the difference of total energies with and without a core hole, corrected on a surface for the hole's periodic images. Each functional takes the same structure, which r²SCAN+rVV10 in our DFT code relaxed, mostly from a learned potential's proposal. Each element's binding energies are tied to one measured line, so the functionals' agreement on their size shows little, and it's their changes between members that test them. The runs have a frozen core, and on our test molecules r²SCAN's 2p shifts of Al, Si, P and S were on average 6 to 7% larger than all-electron PySCF's, by up to 0.6 eV, and some metals' were off by as large a share or more. A small shift whose initial- and final-state parts nearly cancel can be off by a larger one. A member with unlike atoms of an element gives the sort that its note names. Unless the quantity names an element, that atom can be of another element from one member to the next, as the one that binds comes first. Outside metals each face has its own zero, its vacuum level, so a change of binding energy between faces includes that of their potentials, and spectra wouldn't show it as it stands. Members can differ in their site and coverage, and their own records have the known errors."], "members": [{"member": "F2", "note": "1s of F, bonded to O of the surface; counted from free F2's F bonded to F; its own record has a doubt; its sort is unchecked against measurements. Its energy was slow to settle, probably as electrons drifted into a level that the hole pulls down, so every functional's value may include some or all of that transfer. Its values, but for PBEsol's, are from a second start, which stops sooner, with less transfer of electrons, and where a transfer is real the first may be the better.", "r²SCAN": -3.93, "HSE06": -3.54, "PBEsol": -4.25}, {"member": "NF3", "note": "1s of F, bonded to Si of the surface; counted from free NF3's F bonded to N; its sort is unchecked against measurements", "r²SCAN": -2.03, "HSE06": -2.12, "PBEsol": -2.1}, {"member": "XeF2", "note": "3d5/2 of Xe in FXe, bonded to F, and to O of the surface; counted from free XeF2's Xe bonded to 2 F; its own record has a doubt; its sort is unchecked against measurements. Its energy was slow to settle, probably as electrons drifted into a level that the hole pulls down, so every functional's value may include some or all of that transfer. Its values, but for PBEsol's, are from a second start, which stops sooner, with less transfer of electrons, and where a transfer is real the first may be the better.", "r²SCAN": -1.36, "HSE06": -1.32, "PBEsol": -1.42}], "agreement": {"margin": 0.1, "all methods": {"on_each_member's_sign": {"agree": 3, "disagree": 0}, "on_each_pair's_order": {"agree": 3, "disagree": 0}}, "HSE06 against r²SCAN": {"on_each_member's_sign": {"agree": 3, "disagree": 0}, "on_each_pair's_order": {"agree": 3, "disagree": 0}, "mean_difference": 0.113, "mean_absolute_difference_as_percent_of_the_mean_size": 7.1, "mean_absolute_difference_in_changes_between_members_as_percent_of_their_mean_size": 18.7}, "PBEsol against r²SCAN": {"on_each_member's_sign": {"agree": 3, "disagree": 0}, "on_each_pair's_order": {"agree": 3, "disagree": 0}, "mean_difference": -0.15, "mean_absolute_difference_as_percent_of_the_mean_size": 6.1, "mean_absolute_difference_in_changes_between_members_as_percent_of_their_mean_size": 10.1}}}, {"quantity": "shift from the substrate's own line, of a surface atom that the species has changed, in eV", "methods_and_checks": ["Plane-wave PAW DFT in VASP 6.6.1, as the difference of total energies with and without a core hole, corrected on a surface for the hole's periodic images. Each functional takes the same structure, which r²SCAN+rVV10 in our DFT code relaxed, mostly from a learned potential's proposal. Each element's binding energies are tied to one measured line, so the functionals' agreement on their size shows little, and it's their changes between members that test them. The runs have a frozen core, and on our test molecules r²SCAN's 2p shifts of Al, Si, P and S were on average 6 to 7% larger than all-electron PySCF's, by up to 0.6 eV, and some metals' were off by as large a share or more. A small shift whose initial- and final-state parts nearly cancel can be off by a larger one. A member with unlike atoms of an element gives the sort that its note names. Unless the quantity names an element, that atom can be of another element from one member to the next, as the one that binds comes first. Outside metals each face has its own zero, its vacuum level, so a change of binding energy between faces includes that of their potentials, and spectra wouldn't show it as it stands. Members can differ in their site and coverage, and their own records have the known errors."], "members": [{"member": "F2", "note": "2p3/2 of surface Si bonded to 3 O, and to F of the species; its sort is unchecked against measurements", "r²SCAN": 0.28, "HSE06": 0.29, "PBEsol": 0.29}, {"member": "NF3", "note": "2p3/2 of surface Si bonded to 3 O, and to F of the species; its sort is unchecked against measurements", "r²SCAN": 0.34, "HSE06": 0.34, "PBEsol": 0.33}, {"member": "XeF2", "note": "2p3/2 of surface Si bonded to 3 O, and to F of the species; its sort is unchecked against measurements", "r²SCAN": 0.61, "HSE06": 0.63, "PBEsol": 0.61}], "agreement": {"margin": 0.1, "all methods": {"on_each_member's_sign": {"agree": 3, "disagree": 0}, "on_each_pair's_order": {"agree": 2, "disagree": 0, "too_close_to_tell": 1}}, "HSE06 against r²SCAN": {"on_each_member's_sign": {"agree": 3, "disagree": 0}, "on_each_pair's_order": {"agree": 2, "disagree": 0, "too_close_to_tell": 1}, "mean_difference": 0.01, "mean_absolute_difference_as_percent_of_the_mean_size": 2.4, "mean_absolute_difference_in_changes_between_members_as_percent_of_their_mean_size": 6.1}, "PBEsol against r²SCAN": {"on_each_member's_sign": {"agree": 3, "disagree": 0}, "on_each_pair's_order": {"agree": 2, "disagree": 0, "too_close_to_tell": 1}, "mean_difference": 0.0, "mean_absolute_difference_as_percent_of_the_mean_size": 1.6, "mean_absolute_difference_in_changes_between_members_as_percent_of_their_mean_size": 6.1}}}]}